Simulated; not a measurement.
{"formula": "Sr4InGa2", "space_group": "R-3m", "property": "orbital make-up of the electronic states", "method": {"name": "r²SCAN, with Löwdin's projections of the states", "program": "our DFT code", "known_error": "In our tests on 61 crystals, our DFT code and VASP agreed within 0.05 eV on a centre and 1 point on a share nine times in ten, but another choice of orbitals often changes a share by 10 to 60% of itself, and typically moves a centre by 0.1 eV, or by 0.3 for an early metal's d and 0.7 for a metal's p."}, "notes": ["Our DFT code projects the states on free atoms' orbitals, made orthogonal by Löwdin's method, and our own script averages over energy, so counts and shares are approximate.", "A shell's centre is the mean energy of the middle 80% of its filled states, over all its element's atoms, and its marks are the means around their 10% and 90% points. Its count includes its share of the bonds, so a formally empty shell has one too.", "Energies are from the Fermi level, and states are counted down to −17 eV. A shell may have gaps between its marks, so its centre is a mean and needn't be a level. Weight in a distant band can pull a mark far out, and the centre too.", "Densities of states are of both spins, and are converged to about 5%, except beside narrow peaks and in dips. Those at the Fermi level are averaged over about 0.1 eV, so beside a steep edge they take in its tail.", "The rest of the states lies in shells that aren't named, such as most elements' outer s, or in no orbital, as between the atoms. Most metals' empty p shells aren't projected on, so their neighbours' counts and shares take in part of that weight.", "The empty d shell of Sr is projected on for the shares, and not for the counts.", "The d shell of Sr is wide enough to take in part of the neighbours' states, so its weight at the Fermi level can be too high.", "These states are calculated without spin–orbit coupling, which would split In 5p."], "caution": "The crystal's structure or ground state is in some doubt; see the notes after the results.", "values": {"filled_shells": {"In 5s": {"electrons_per_atom": 1.7, "centre_eV": -5.13, "lower_mark_eV": -6.4, "upper_mark_eV": -2.1}, "In 5p": {"electrons_per_atom": 2.5, "centre_eV": -1.41, "lower_mark_eV": -3.7, "upper_mark_eV": -0.7}, "Ga 4s": {"electrons_per_atom": 1.7, "centre_eV": -5.65, "lower_mark_eV": -6.4, "upper_mark_eV": -3.7}, "Ga 4p": {"electrons_per_atom": 3.0, "centre_eV": -1.03, "lower_mark_eV": -2.3, "upper_mark_eV": -0.2}}, "states_at_the_fermi_level_per_eV_per_atom": 0.47, "mean_states_per_eV_per_atom_in_ranges_from_the_fermi_level": {"−1.5 to 0 eV": 0.76, "−0.3 to 0 eV": 0.62, "0 to 0.3 eV": 0.54, "0 to 1.5 eV": 0.61}, "shares_at_the_fermi_level_percent": {"Ga 4p": 49, "Sr 4d": 40, "In 5p": 3, "In 5s": 1, "Ga 4s": 1, "the rest": 6}, "states_at_the_fermi_level_per_eV_per_atom_of_its_element": {"Sr 4d": 0.32, "In 5s": 0.049, "In 5p": 0.098, "Ga 4s": 0.01, "Ga 4p": 0.81}}, "structure": {"cell": {"a": 5.565, "c": 27.245}, "sites": [["Sr", "6c", 0, 0, 0.1262], ["Sr", "6c", 0, 0, 0.3777], ["In", "3a", 0, 0, 0], ["Ga", "6c", 0, 0, 0.2519]], "relaxed_in": "r²SCAN", "starting_structure": "a calculated one from the Alexandria database"}, "ground_state": {"method": "r²SCAN", "program": "our DFT code", "energy_above_hull_meV_per_atom": 107, "magnetic_order": "ferrimagnetic"}, "notes_on_the_results": {"notes": ["Within 1.5 eV of the Fermi level the density of states, per eV and atom and averaged over about 0.1 eV, is highest (1.11) at −1.15 eV. It stays above half of that from −1.53 to −0.08 eV, which reaches beyond those 1.5 eV. Within 1.5 eV of the Fermi level it is lowest (0.43) at +0.60 eV.", "The remaining notes are on the crystal's structure and ground state.", "DFT often gives a metal weak moments that the real one lacks, so this one's may not be real."]}, "run_times": {"this_property": ["Our DFT code, r²SCAN single point with density of states, 2 runs (7 atoms, 8×8×8 k-mesh, 14×14×14 k-mesh for the density of states, spin-polarised): 60 to 64 s each on 16 vCPUs (AMD EPYC).", "Of these, the runs added for the analysis of the shells (methods run: r²SCAN) used 17 vCPU-minutes.", "Of these, the runs added for the analysis of the Fermi level (methods run: r²SCAN) used 16 vCPU-minutes.", "A calculation may also rest on runs that weren't added for it."]}}